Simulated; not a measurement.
{"material": "amorphous Si₇₄Al₂₆ oxide", "family": "silicate glasses and oxynitrides", "design": {"base": "Si", "second": "Al", "second_percent": 26, "third": null, "third_percent": 0, "fourth": null, "fourth_percent": 0, "nitrogen": 0}, "nominal_atomic_percent": {"Al": 9.06, "O": 65.16, "Si": 25.78}, "method": "One cell of this glass, which learned potentials quenched from the melt and DFT then relaxed. One cell's values scatter about the glass's. Springs kept the hot anions from pairing. So fast a quench leaves more disorder than a real glass has, and the composition may really crystallise or unmix. VASP then calculated the cells in r²SCAN+rVV10 at one k-point, without spin. A cell counts as relaxed if no force is over 0.15 eV/Å. A learned potential proposes how the ions follow a strain or a field, and directions in which it slides are pinned. That can leave one cell's modulus a fifth too high. The moduli are Voigt's averages, an upper bound. Neighbours are counted within 1.32 times the cation's usual distance to its three nearest anions, and their means are over the cations. The mean bond length averages each kind of bond's median. The formation energy is from the elements' crystals and molecules, whose runs had their own cutoff and k-meshes, with no correction. The electrons' responses are plain r²SCAN's. The spectrum is of independent electrons on a finer mesh, with the empty bands raised by HSE06's shift. Tauc's line is fitted where α is 30,000 to 200,000 per cm, and no gap is given where it ends well below the cells' lowest transitions. The index is at 633 nm, from ε∞ in a finite field, with that spectrum's dispersion.", "check_against_measurements": {"summary": "Against measurements on dense films and bulk glasses of oxides and oxynitrides, this method's mean error, and its root-mean-square error in a change, were: density 1% low and 5% (45 cases); Young's modulus 18% low and 21% (29 cases); index 1% high and 3% (34 cases); dielectric constant κ 3% low and 37% (76 cases); Tauc gap 13% low and 23% (31 cases, and 1 with no value). Over amorphous materials of all sorts, they were 1% high and 2% for 50 bond lengths, and 1% high and 13% for 53 coordination numbers. No formation energy or thermal conductivity was compared.", "properties": {"density": {"bar": "met", "least_change_taken_as_resolved": "12%"}, "Young's modulus": {"bar": "missed, with an error in a change of 21% (23% among films), against a bar of 11% and 64% for predicting no change", "least_change_taken_as_resolved": "26%"}, "refractive index": {"bar": "missed, with an error in a change of 4.1% among films, against a bar of 3.5% and 19% for predicting no change", "least_change_taken_as_resolved": "7%"}, "dielectric constant κ": {"bar": "missed, with an error in a change of 37% (45% among films), against a bar of 15% and 90% for predicting no change", "least_change_taken_as_resolved": "57%"}, "Tauc gap": {"bar": "missed, with an error in a change of 23%, against a bar of 9% and 39% for predicting no change", "least_change_taken_as_resolved": "26%"}, "mean bond length": {"bar": "missed, with an error in a change of 2.7% among films, against a bar of 2% and 22% for predicting no change", "least_change_taken_as_resolved": "4%"}, "mean coordination number": {"bar": "missed, with an error in a change of 13% (15% among films), against a bar of 10% and 69% for predicting no change", "least_change_taken_as_resolved": "17%"}}}, "atoms_in_the_cell": {"Al": 10, "O": 67, "Si": 26}, "density_g_per_cm3": 2.472, "youngs_modulus_gpa": 88.225, "mean_coordination": 4.111, "mean_bond_length_angstrom": 1.676, "formation_energy_ev_per_atom": -2.985, "static_dielectric_constant": 4.773, "refractive_index": 1.52, "tauc_gap_ev": 6.717, "bulk_modulus_gpa": 57.784, "shear_modulus_gpa": 35.417, "electronic_dielectric_constant": 2.286, "hse06_gap_between_levels_at_gamma_ev": 6.398, "failures": [], "structure_from_the_learned_potential": {"cubic_cell_side_angstrom": 11.195, "positions_angstrom": {"Al": [[0.599, 5.694, 8.379], [3.997, 8.384, 10.987], [3.291, 4.871, 7.472], [5.717, 10.495, 10.182], [10.292, 3.264, 8.557], [10.652, 8.977, 8.451], [4.602, 8.149, 5.193], [0.745, 7.3, 10.764], [2.447, 7.855, 8.761], [4.744, 4.193, 9.496]], "O": [[6.166, 9.786, 2.538], [8.951, 0.839, 9.896], [10.678, 8.068, 0.359], [8.76, 7.045, 6.0], [1.48, 4.118, 3.887], [0.872, 3.869, 8.4], [5.252, 5.364, 1.976], [4.972, 7.568, 6.723], [4.383, 10.899, 7.7], [2.37, 1.017, 8.835], [10.318, 9.94, 2.202], [5.407, 0.936, 3.394], [3.15, 6.068, 3.353], [10.539, 9.09, 6.599], [0.899, 9.859, 4.315], [6.817, 7.323, 8.555], [6.032, 3.41, 4.484], [6.703, 9.95, 8.924], [3.349, 3.406, 8.533], [3.981, 7.629, 1.36], [2.897, 11.11, 5.538], [8.524, 0.405, 1.257], [5.204, 7.447, 3.775], [11.023, 10.538, 9.002], [3.921, 10.315, 10.116], [2.914, 8.491, 5.128], [6.362, 3.773, 9.766], [4.266, 7.708, 9.241], [2.274, 8.082, 10.572], [9.056, 8.532, 8.869], [6.403, 0.689, 10.886], [6.786, 7.278, 1.744], [5.119, 1.411, 5.904], [10.733, 0.442, 5.608], [10.507, 2.915, 4.599], [7.741, 9.224, 6.75], [8.28, 2.755, 3.447], [9.537, 7.224, 2.52], [8.3, 4.522, 5.549], [10.385, 5.381, 7.263], [1.054, 5.566, 10.443], [11.01, 0.306, 0.252], [1.39, 2.37, 5.9], [2.004, 3.023, 10.656], [3.721, 5.049, 10.596], [9.384, 9.457, 4.62], [7.575, 5.202, 0.411], [0.409, 7.515, 8.923], [10.426, 5.8, 4.604], [0.076, 1.942, 9.395], [5.73, 9.074, 0.1], [2.218, 4.504, 1.455], [9.067, 4.054, 9.53], [5.21, 10.054, 5.095], [8.282, 9.039, 0.959], [7.544, 5.209, 3.149], [10.102, 4.366, 2.434], [10.484, 1.552, 2.46], [3.12, 4.405, 5.881], [10.06, 2.443, 7.076], [0.686, 6.267, 2.501], [3.489, 10.212, 3.185], [8.007, 2.704, 0.303], [2.254, 6.238, 7.915], [3.504, 2.524, 4.161], [2.243, 9.501, 8.199], [4.898, 5.406, 8.12]], "Si": [[7.909, 1.139, 11.146], [1.904, 5.244, 2.824], [8.976, 8.61, 5.957], [7.525, 3.977, 4.203], [6.743, 8.81, 1.362], [10.381, 5.902, 2.993], [7.776, 3.975, 10.522], [9.87, 2.892, 3.138], [9.724, 8.544, 1.541], [7.575, 8.776, 8.348], [4.432, 6.679, 2.572], [10.785, 10.112, 5.202], [5.082, 10.548, 3.427], [6.83, 5.677, 1.765], [9.496, 5.592, 5.909], [10.095, 0.238, 1.581], [2.357, 3.334, 4.991], [10.972, 2.041, 5.846], [10.562, 0.549, 9.912], [2.507, 9.89, 4.504], [2.268, 4.564, 11.072], [3.1, 10.758, 8.733], [4.406, 11.188, 6.139], [5.298, 7.014, 8.162], [5.04, 2.143, 4.443], [1.825, 2.572, 9.113]]}}, "structure_relaxed_by_dft": {"cubic_cell_side_angstrom": 11.165, "positions_angstrom": {"Al": [[0.601, 5.68, 8.355], [3.975, 8.362, 10.971], [3.29, 4.85, 7.45], [5.682, 10.475, 10.164], [10.271, 3.273, 8.521], [10.643, 8.958, 8.409], [4.598, 8.122, 5.183], [0.733, 7.278, 10.727], [2.449, 7.824, 8.736], [4.74, 4.176, 9.474]], "O": [[6.17, 9.76, 2.545], [8.918, 0.842, 9.867], [10.64, 8.05, 0.342], [8.722, 7.022, 6.002], [1.457, 4.111, 3.886], [0.886, 3.864, 8.365], [5.254, 5.332, 1.97], [4.96, 7.557, 6.72], [4.374, 10.859, 7.686], [2.357, 1.01, 8.801], [10.294, 9.914, 2.202], [5.404, 0.94, 3.379], [3.163, 6.031, 3.37], [10.507, 9.061, 6.565], [0.89, 9.817, 4.283], [6.813, 7.289, 8.551], [6.002, 3.414, 4.464], [6.683, 9.916, 8.925], [3.353, 3.385, 8.513], [3.963, 7.588, 1.363], [2.879, 11.067, 5.527], [8.502, 0.406, 1.26], [5.213, 7.412, 3.776], [10.995, 10.526, 8.948], [3.889, 10.28, 10.098], [2.909, 8.453, 5.107], [6.36, 3.765, 9.751], [4.259, 7.683, 9.232], [2.261, 8.056, 10.542], [9.048, 8.514, 8.829], [6.373, 0.701, 10.864], [6.767, 7.264, 1.74], [5.093, 1.414, 5.888], [10.685, 0.434, 5.565], [10.464, 2.916, 4.589], [7.693, 9.202, 6.732], [8.252, 2.751, 3.423], [9.502, 7.216, 2.513], [8.266, 4.497, 5.55], [10.358, 5.352, 7.253], [1.045, 5.548, 10.404], [10.985, 0.293, 0.239], [1.381, 2.349, 5.884], [2.004, 3.01, 10.635], [3.714, 5.04, 10.567], [9.33, 9.426, 4.593], [7.589, 5.207, 0.413], [0.413, 7.492, 8.887], [10.388, 5.788, 4.6], [0.077, 1.953, 9.371], [5.694, 9.06, 0.112], [2.201, 4.511, 1.458], [9.066, 4.062, 9.509], [5.194, 10.023, 5.085], [8.26, 9.022, 0.932], [7.542, 5.214, 3.154], [10.085, 4.368, 2.417], [10.474, 1.56, 2.442], [3.127, 4.374, 5.862], [10.026, 2.423, 7.063], [0.694, 6.284, 2.521], [3.485, 10.183, 3.167], [8.004, 2.708, 0.317], [2.258, 6.218, 7.888], [3.479, 2.504, 4.129], [2.229, 9.461, 8.16], [4.889, 5.386, 8.106]], "Si": [[7.884, 1.143, 11.124], [1.899, 5.24, 2.834], [8.929, 8.588, 5.938], [7.499, 3.97, 4.195], [6.725, 8.793, 1.357], [10.353, 5.901, 2.99], [7.777, 3.977, 10.5], [9.845, 2.893, 3.119], [9.694, 8.527, 1.531], [7.556, 8.75, 8.334], [4.434, 6.645, 2.574], [10.742, 10.074, 5.161], [5.076, 10.524, 3.418], [6.831, 5.666, 1.764], [9.458, 5.57, 5.905], [10.077, 0.241, 1.576], [2.344, 3.315, 4.972], [10.932, 2.027, 5.825], [10.531, 0.556, 9.873], [2.497, 9.851, 4.479], [2.261, 4.553, 11.046], [3.079, 10.721, 8.707], [4.39, 11.156, 6.125], [5.291, 6.991, 8.153], [5.019, 2.142, 4.423], [1.821, 2.563, 9.087]]}}, "run_times": ["melt and quench on the learned potential PET-MAD-S 1.6 (with VASP's single points, to correct its pressure) (103 atoms): 8,175 s on 4 vCPUs (AMD EPYC).", "r²SCAN+rVV10 relaxation in VASP, 6 runs (98 to 103 atoms): 232 to 566 s each on 16 vCPUs (AMD EPYC, Intel Xeon).", "r²SCAN response to a field in VASP, 4 runs (98 to 103 atoms): 997 to 1,367 s each on 16 vCPUs (AMD EPYC, Intel Xeon).", "r²SCAN+rVV10 force constants in VASP, 4 runs (98 to 103 atoms): 367 to 574 s each on 16 vCPUs (AMD EPYC, Intel Xeon).", "r²SCAN+rVV10 elastic constants in VASP, 6 runs (98 to 103 atoms): 720 to 1,026 s each on 16 vCPUs (AMD EPYC, Intel Xeon).", "HSE06 levels in VASP, 4 runs (98 to 103 atoms): 103 to 165 s each on 16 vCPUs (AMD EPYC, Intel Xeon).", "r²SCAN optical spectrum in VASP, 4 runs (98 to 103 atoms): 355 to 696 s each on 16 vCPUs (AMD EPYC, Intel Xeon).", "melt and quench on the learned potential PET-MAD-S 1.6, 5 runs (98 to 103 atoms): 3,078 to 7,748 s each on 4 vCPUs (AMD EPYC, Intel Xeon).", "r²SCAN response to a field in VASP (again, by damped steps, as the Born charges had missed their sum rule), 3 runs (98 to 103 atoms): 985 to 2,773 s each on 16 vCPUs (AMD EPYC, Intel Xeon)."]}